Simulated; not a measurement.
{"formula": "Cu2TiSn", "space_group": "P6_3/mmc", "property": "relaxed structure and formation energy", "method": {"name": "r²SCAN", "program": "dft", "known_error": "On alloys and other crystals with few anions or none in our tests, it missed measured formation enthalpies by 0.05 eV per atom and volumes by 1.5% on average. Its competing phases and elements may have used any of our builds. Put on one zero, their energies agreed within 0.13 meV per atom in nine of ten, but about one magnetic run in fifty ended in another state."}, "notes": ["A learned potential took the relaxation's first steps, and DFT finished it. No distortion of lower symmetry was looked for, except any that an order of spins or orbitals brings, so the crystal may be unstable against one.", "The values with spin–orbit coupling rest on a further run, with no atom moved. All the others leave it out.", "The hull is built from a list of measured and predicted phases of these elements, in the same method. Most of those were relaxed by a learned potential and then loosely by DFT, which in a few left the potential's cell as it was.", "In our tests the cohesive energies of 22 transition metals missed by 0.4 eV per atom on average, and a compound carries its elements' errors in proportion.", "The states at the Fermi level are averaged over about 0.1 eV.", "r²SCAN puts grey tin, the reference for Sn, about 0.1 eV per atom too far below white tin, the metal (against the real difference in Mehl et al., arXiv:2010.07168). So a metal's formation energy can be about 0.1 eV too high for each Sn atom, as our fit to measured intermetallics also finds, with a wide scatter. That changes its energy above the hull only where elemental Sn is a competing phase."], "structure": {"cell": {"a": 4.228, "c": 8.053}, "sites": [["Cu", "4f", "1/3", "2/3", 0.6018], ["Ti", "2c", "1/3", "2/3", 0.25], ["Sn", "2a", 0, 0, 0]], "relaxed_in": "r²SCAN", "before_relaxation": {"source": "a calculated one from the Alexandria database", "space_group": "P6_3/mmc", "cell": {"a": 4.282, "c": 8.062}, "sites": [["Cu", "4f", "1/3", "2/3", 0.6009], ["Ti", "2c", "1/3", "2/3", 0.25], ["Sn", "2a", 0, 0, 0]]}}, "values": {"formation_energy_eV_per_atom": -0.115, "energy_above_hull_meV_per_atom": 69, "cohesive_energy_eV_per_atom": 4.05, "band_gap_eV": 0.0, "states_at_fermi_level_per_eV_per_atom": 0.32, "unenhanced_sommerfeld_coefficient_mJ_per_K2_per_mol_of_atoms": 0.75, "density_g_per_cm3": 7.82, "volume_Å3_per_atom": 15.58, "magnetic_order": "none", "formation_energy_with_spin_orbit_eV_per_atom": -0.115, "band_gap_with_spin_orbit_eV": 0.0, "states_at_fermi_level_with_spin_orbit_per_eV_per_atom": 0.32, "dimensions_of_bonding": 3, "is_polar": false, "nearest_neighbours_Å": {"Cu–Cu": 2.39, "Cu–Sn": 2.57, "Cu–Ti": 2.72}, "neighbours": {"Cu": "4 Cu (1 at 2.39 and 3 at 2.94 Å), 3 Sn at 2.57 Å and 4 Ti (3 at 2.72 and 1 at 2.83 Å)", "Ti": "8 Cu (6 at 2.72 and 2 at 2.83 Å) and 6 Sn at 3.16 Å", "Sn": "6 Cu at 2.57 Å and 6 Ti at 3.16 Å"}, "lowest_mixture_of_other_formulas": [{"formula": "Cu", "share_of_atoms": 0.5}, {"formula": "Ti6Sn5", "space_group": "P6_3/mmc", "share_of_atoms": 0.344, "formation_energy_eV_per_atom": -0.397, "structure_is_from": "the Materials Project"}, {"formula": "Ti2Sn3", "space_group": "Cmce", "share_of_atoms": 0.156, "formation_energy_eV_per_atom": -0.303, "structure_is_from": "the Materials Project"}], "energy_above_that_mixture_meV_per_atom": 69}, "notes_on_the_results": {"notes": ["The formation energy is relative to fcc Cu, ω-Ti (lower in r²SCAN than its usual form) and grey Sn.", "Another structure of this formula, one from the Materials Project in space group Fm-3m, lies 53 meV per atom above the crystal.", "No lower state came from starting with parallel or opposed spins."]}, "run_times": {"relaxation_and_ground_state": ["The learned potential PET-MAD, first guess at the structure, which DFT may not use (8 atoms): 12 s on 4 vCPUs (AMD EPYC).", "r²SCAN single point, 9 runs (8 atoms): from 14 s to 33 s (both of those: 405 k-points, spin-polarised, light settings) on 4 vCPUs (Intel Xeon), summing to 3.0 min.", "r²SCAN single point, 3 runs (16 atoms, spin-polarised, light settings): from 19 s to 29 s (both of those: 250 k-points) on 16 vCPUs (Intel Xeon), summing to 67 s.", "r²SCAN relaxation (8 atoms, 405 k-points, 5 steps): 18 s on 4 vCPUs (Intel Xeon).", "r²SCAN single point with band energies (8 atoms, 405 k-points, bands at 158 k-points): 29 s on 4 vCPUs (Intel Xeon).", "r²SCAN single point with density of states (8 atoms, 196 k-points, 1,568-point k-mesh for the density of states): 19 s on 4 vCPUs (Intel Xeon).", "r²SCAN+SOC single point with density of states (8 atoms, 196 k-points, 1,568-point k-mesh for the density of states): 29 s on 16 vCPUs (Intel Xeon).", "Together these used 43 vCPU-minutes."]}}